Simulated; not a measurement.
{"formula": "ZnPtF6", "space_group": "R-3", "property": "point defect", "of": {"defect": "Pt on Zn's site"}, "method": {"name": "HSE06 supercell at one k-point, with the atoms held where r²SCAN left them after a search in PBEsol, and corrected for its size", "program": "VASP 6.6.1, with our DFT code for the band gap and the permittivities, and pydefect 0.10.1 for the correction", "known_error": "This sort of defect wasn't checked systematically, but donors' levels deeper than 0.1 eV were 0.3 eV from measured ones on average, and anion vacancies' 0.5 eV."}, "notes": ["Charges from +4 to −2 were calculated, in a supercell of 64 atoms whose images lie 9.9 Å apart. There, at one k-point, VASP relaxed 17 defect structures with PBEsol, and then, with r²SCAN, the best at each charge that the defect held. A relaxation stops, often at its first step in the second functional, once it is predicted to gain under 4 meV more in the first or 8 meV in the second, and that gain is counted. One that runs out of steps may have up to 50 meV left. The size correction (after Kumagai and Oba) uses a static permittivity of 5.3 to 6.1 by axis.", "The remaining notes are on the crystal's structure and ground state.", "In our tests on compounds of Rh, Ir, Pd, Pt or Au with oxygen or a halogen, the gap in r²SCAN was typically 30 to 50% narrower than HSE06's, which may itself be too wide.", "With spin–orbit coupling a gap in r²SCAN is usually too narrow, so it needn't be nearer the real one than the gap without."], "caution": "Some of these results are doubtful; see the notes after them.", "values": {"stable_charges": null, "transition_levels": null}, "structure": {"cell": {"a": 4.971, "c": 13.79}, "sites": [["Zn", "3a", 0, 0, 0], ["Pt", "3b", 0, 0, 0.5], ["F", "18f", 0.0084, 0.3556, 0.2488]], "relaxed_in": "r²SCAN", "starting_structure": "a measured one from the Crystallography Open Database"}, "ground_state": {"method": "r²SCAN", "program": "our DFT code", "energy_above_hull_meV_per_atom": 0, "magnetic_order": "none"}, "notes_on_the_results": {"notes": ["VASP then ran HSE06 on five of the defect's structures and on the perfect cell, with the atoms held. Those are the states that were stable in r²SCAN or might become so, and the hybrid hasn't tested any other charge. The valence-band top is the perfect cell's highest level, moved by r²SCAN's step from its k-point to the true top, and the gap of 4.4 eV is HSE06's by our DFT code. These values leave out spin–orbit coupling, which narrows the ground state's gap by 0.11 eV.", "Its levels in HSE06 aren't settled, since not every run finished soundly.", "Counting from the valence-band top, the study from r²SCAN's energies, in the same gap, has (+2/+1) at 0.97 eV; (+1/0) at 2.08 eV; (0/−1) at 3.87 eV; (−1/−2) at 4.35 eV. Not all of that study's levels are settled.", "These further numbers aren't settled. By HSE06's own states, at +2, +1, 0 and −2, (+2/+1) lies 0.66 eV above the valence-band top, and (+1/0) lies 2.14 eV above the valence-band top."]}, "run_times": {"this_property": ["Our DFT code, r²SCAN single point (8 atoms, 98 k-points): 3 s on 4 vCPUs (Intel Xeon).", "Our DFT code, HSE06 single point with band energies (8 atoms, 98 k-points, bands at 1 k-point): 16 s on 16 vCPUs (Intel Xeon).", "Our DFT code, r²SCAN single point with band energies (8 atoms, 6×6×6 k-mesh, bands at 4 k-points): 5 s on 4 vCPUs (Intel Xeon).", "Our DFT code, r²SCAN DFPT Γ-point phonons, permittivity and Born charges with their ground state (8 atoms, 196 k-points): 1.9 min on 16 vCPUs (Intel Xeon).", "pydefect, finite-size charge corrections, 20 runs: 2 s each on 4 vCPUs (AMD EPYC), summing to 40 s.", "Its runs, timed or not, include those on the perfect crystal, and the semilocal search for the defect's structures."]}}